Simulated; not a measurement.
{"formula": "BaCaMgSbAs", "space_group": "Cmc2_1", "property": "Bader charges", "method": {"name": "r²SCAN+rVV10, with Bader's analysis of the density", "program": "our DFT code", "known_error": "In our tests on over 100 crystals, our DFT code's and VASP's mean charges of an element differed by 0.01 e in the median, and by about 0.3 e at most, in perchlorates, where our DFT code's match a calculation with all the electrons."}, "notes": ["A Bader charge is not an oxidation state: in a salt it's usually smaller, and in an alloy it also counts how the atoms share the space.", "Our own script averages the atoms' charges, and gives any maximum of the density on a bond between two like atoms of a non-metal or metalloid to those atoms.", "The values leave out spin–orbit coupling.", "The remaining notes are on the crystal's structure and ground state.", "Without spin–orbit coupling, a narrow gap in r²SCAN+rVV10 of a compound of Sb, Te, Hg or Tl can be too wide as well as too narrow."], "values": {"mean_charges_e": {"Ba": 1.33, "Ca": 1.39, "Mg": 1.53, "Sb": -2.1, "As": -2.15}, "mean_basin_volumes_Å3": {"Ba": 30.1, "Ca": 14.9, "Mg": 7.4, "Sb": 56.2, "As": 43.6}}, "structure": {"cell": {"a": 4.596, "b": 18.399, "c": 7.204}, "sites": [["Ba", "4a", 0, 0.1913, 0], ["Ca", "4a", 0, 0.0203, 0.2775], ["Mg", "4a", 0, 0.4113, 0.117], ["Sb", "4a", 0, 0.1648, 0.511], ["As", "4a", 0, 0.4478, 0.4893]], "relaxed_in": "r²SCAN+rVV10", "starting_structure": "a calculated one from the Open Quantum Materials Database"}, "ground_state": {"method": "r²SCAN+rVV10", "program": "our DFT code", "energy_above_hull_meV_per_atom": 8, "magnetic_order": "none"}, "run_times": {"this_property": ["Our DFT code, r²SCAN+rVV10 single point with Bader charges (10 atoms, 120 k-points): 42 s on 4 vCPUs (AMD EPYC)."]}}